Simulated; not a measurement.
{"formula": "CuAlBr2Cl2", "space_group": "C2", "property": "relaxed structure and formation energy", "method": {"name": "r²SCAN+rVV10", "program": "dft"}, "notes": ["A learned potential took the relaxation's first steps, and DFT finished it. No distortion of lower symmetry was looked for, except any that an order of spins or orbitals brings, so the crystal may be unstable against one.", "The hull is built from a list of measured and predicted phases of these elements, in the same method. Most of those were relaxed by a learned potential and then loosely by DFT, which in a few left the potential's cell as it was.", "In our tests the cohesive energies of 22 transition metals missed by 0.4 eV per atom on average, and a compound carries its elements' errors in proportion.", "The formation energy is relative to fcc Cu, fcc Al, solid Br₂ and Cl₂ molecules.", "Our list of phases has no other structure of this formula, so none was compared.", "r²SCAN binds monovalent Cu in halides too weakly against divalent Cu and the metal, by 0.3 to 0.5 eV for each Cu atom in our tests against measurement. So it makes the real CuCl, CuBr and CuI unstable, and halides with less Cu too stable.", "r²SCAN+rVV10 puts Cu's and Ag's filled d levels too high, so such a compound's gap is typically 1 to 2 eV too narrow, and can close."], "values": {"formation_energy_eV_per_atom": -1.198, "energy_above_hull_meV_per_atom": 26, "cohesive_energy_eV_per_atom": 3.44, "band_gap_eV": 3.01, "gap_is_direct": false, "least_direct_gap_eV": 3.05, "density_g_per_cm3": 3.46, "volume_Å3_per_atom": 25.71, "magnetic_order": "none", "dimensions_of_bonding": 3, "is_polar": true, "nearest_neighbours_Å": {"Al–Cl": 2.16, "Al–Br": 2.31, "Cu–Cl": 2.32}, "neighbours": {"Cu": "2 Cl at 2.32 Å and 2 Br at 2.43 Å [CuCl₂Br₂ tetrahedron, angles 105 to 115°]", "Al": "2 Cl at 2.16 Å and 2 Br at 2.31 Å [AlCl₂Br₂ tetrahedron]", "Br": "1 Al at 2.31 Å and 1 Cu at 2.43 Å (Al–Br–Cu 108°)", "Cl": "1 Al at 2.16 Å and 1 Cu at 2.32 Å (Al–Cl–Cu 110°)"}, "shortest_distances_of_other_pairs_Å": {"Cu–Al": 3.68}, "lowest_mixture_of_other_formulas": [{"formula": "AlCl3", "space_group": "C2/m", "share_of_atoms": 0.444, "formation_energy_eV_per_atom": -1.856, "structure_is_from": "the Materials Project"}, {"formula": "CuAlBr4", "space_group": "P-42c", "share_of_atoms": 0.333, "formation_energy_eV_per_atom": -0.961, "structure_is_from": "the Materials Project"}, {"formula": "Cu3Br4", "space_group": "P-43m", "share_of_atoms": 0.194, "formation_energy_eV_per_atom": -0.405, "structure_is_from": "OQMD"}, {"formula": "Cu", "share_of_atoms": 0.028}], "energy_above_that_mixture_meV_per_atom": 26}, "measured": ["Measured on CuAlBr2Cl2 (alloy, P-42c): optical gap 4.39 eV (diffuse reflectance onset)."], "structure": {"cell": {"a": 7.816, "b": 10.26, "c": 5.465, "beta": 135.25}, "sites": [["Cu", "2a", 0, 0, 0], ["Al", "2b", 0, 0.7598, 0.5], ["Br", "4c", 0.2396, 0.6325, 0.9956], ["Cl", "4c", 0.2314, 0.8779, 0.5055]], "relaxed_in": "r²SCAN+rVV10", "before_relaxation": {"source": "a calculated one from the Open Quantum Materials Database", "space_group": "C2", "cell": {"a": 8.33, "b": 10.142, "c": 5.848, "beta": 134.18}, "sites": [["Cu", "2a", 0, 0, 0], ["Al", "2b", 0, 0.7583, 0.5], ["Br", "4c", 0.2332, 0.6303, 0.961], ["Cl", "4c", 0.2022, 0.8789, 0.474]]}}, "notes_on_the_results": {"notes": ["Through its 2 Br and 2 Cl, Cu shares corners with 4 Al. Through its 2 Br and 2 Cl, Al shares corners with 4 Cu.", "No moments survive from a start with parallel spins.", "The band gap is indirect, from the zone-boundary point k = (0, 0, 0.5) to Γ. The least direct gap lies at Γ. Here k is in the reciprocal axes of the conventional cell."], "on_the_method": {"known_error": "On compounds with a large volume per atom in our tests, it missed measured formation enthalpies by 0.06 eV per atom and volumes by 1.7% on average. Its competing phases and elements may have used any of our builds. Put on one zero, their energies agreed within 0.13 meV per atom in nine of ten, but about one magnetic run in fifty ended in another state."}}, "run_times": {"relaxation_and_ground_state": ["The learned potential PET-MAD, first guess at the structure, which DFT may not use (6 atoms): 21 s on 4 vCPUs (AMD EPYC).", "r²SCAN+rVV10 single point, 2 runs (6 atoms): 13 s (60 k-points, spin-polarised) and 17 s (245 k-points) on 4 vCPUs (Intel Xeon).", "r²SCAN+rVV10 relaxation (6 atoms, 60 k-points, 6 steps): 18 s on 4 vCPUs (Intel Xeon).", "r²SCAN+rVV10 single point with band energies, 2 runs (6 atoms, 60 k-points): 11 s (bands at 23 k-points) and 20 s (bands at 124 k-points) on 4 vCPUs (Intel Xeon).", "Together these used 6.7 vCPU-minutes."]}}